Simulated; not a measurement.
{"formula": "LaUBe26", "space_group": "F432", "property": "electric field gradients and quadrupole couplings", "method": {"name": "r²SCAN", "program": "dft", "known_error": "In our tests on 74 crystals, none a known magnet or with a U, 83 quadrupole couplings lay typically 10% from the measured ones, but small ones can be far off, and in four salts with nearly degenerate d orbitals Fe's Mössbauer splittings were mostly 1.6 to 3 times too large."}, "notes": ["The gradients are for atoms at rest. Vzz is the tensor's principal value of largest size. A coupling is the size of eQVzz/h, for the isotope's tabulated quadrupole moment Q (Stone, IAEA, INDC(NDS)-0833, 2021). A site's number counts its element's sites in the structure's order.", "Spin–orbit coupling is left out, which can move the gradients at and beside U. In our tests it moved some heavy elements' by next to nothing, and Bi's in Bi₂Se₃ by over half.", "The gradients are those of the magnetic state, whose order, uneven filling of the orbitals or slight distortion can give a site a gradient or an asymmetry that the structure's symmetry forbids. Where it makes a site's atoms differ, the largest is given. An NQR line leaves out the hyperfine field of that order, which would split it.", "The remaining notes are on the crystal's structure and ground state.", "A partly filled 5f shell has several states in r²SCAN, and a calculation can end in one that is up to 0.1 eV per atom above the lowest, with another gap and another ranking of the magnetic orders. In our tests, r²SCAN's volumes for metals with moments on uranium ran from 4% too small to 7% too large.", "DFT can miss strong correlation in the 5f bands of uranium, so the real states at the Fermi level may be quite different.", "r²SCAN can give a metal moments that are too large, or that the real one lacks, and can choose the wrong order."], "caution": "The crystal's structure or ground state is in some doubt; see the notes after the results.", "structure": {"cell": {"a": 10.315}, "sites": [["La", "4a", 0, 0, 0], ["U", "4b", 0.5, 0.5, 0.5], ["Be", "8c", 0.25, 0.25, 0.25], ["Be", "96j", 0.0742, 0.1367, 0.7476]], "relaxed_in": "r²SCAN", "starting_structure": "a guess, made by putting other elements into another crystal's structure, and relaxing or resizing it with learned potentials"}, "values": {"sites": {"La": {"Vzz_1e21_V_per_m2": 0.0}, "U": {"Vzz_1e21_V_per_m2": 0.0}, "Be1": {"Vzz_1e21_V_per_m2": 0.0}, "Be2": {"Vzz_1e21_V_per_m2": 0.14, "asymmetry": 0.11, "Vzz_axis": "towards a neighbouring Be", "isotope": "9Be", "quadrupole_coupling_size_MHz": 0.185, "highest_NQR_line_MHz": 0.093}}}, "ground_state": {"method": "r²SCAN", "program": "dft", "energy_above_hull_meV_per_atom": 0, "magnetic_order": "ferromagnetic"}, "notes_on_the_results": {"notes": ["The remaining notes are on the crystal's structure and ground state.", "The ground state's moments on uranium are the spins alone, without the orbital moments that spin–orbit coupling brings. The real moments on uranium, and their order, may be quite different, and in many such metals they vanish."]}, "run_times": {"this_property": ["r²SCAN single point with electric field gradients, 2 runs (28 atoms, spin-polarised): 10 s (6×6×6 k-mesh) and 11 s (7×7×7 k-mesh) on 16 vCPUs (AMD EPYC)."]}}